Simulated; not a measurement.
{"material": "amorphous Zn₆₂Ga₁₇Si₁₂In₉ oxide", "nominal_atomic_percent": {"Ga": 7.56, "In": 4.0, "O": 55.56, "Si": 5.33, "Zn": 27.56}, "how_its_cells_were_made": "The learned potential PET-MAD-S 1.6 cooled 6 melts of about 100 atoms (starting temperature 2400 to 3000 K) at 54 to 65 K/ps, with its pressure corrected to DFT's, to 45% of their starting temperature, and then to 300 K in a few ps. VASP, in r²SCAN+rVV10 without spin, then relaxed each glass's atoms and volume at 0 K. Springs kept the hot anions from pairing. So fast a quench leaves more disorder than a real glass has, and the composition may really crystallise or unmix.", "cell": "Number 3 of 6. One cell's values scatter about the glass's.", "atoms_in_the_cell": {"Ga": 6, "In": 4, "O": 54, "Si": 6, "Zn": 27}, "structure": {"method": "A learned potential's quench, last relaxed in r²SCAN+rVV10 by our DFT code.", "cubic_cell_side_angstrom": 10.578, "positions_angstrom": {"Ga": [[6.68, 4.21, 5.43], [0.56, 9.16, 4.18], [4.9, 2.06, 7.1], [7.66, 5.69, 3.04], [4.92, 9.65, 6.82], [10.06, 7.73, 2.12]], "In": [[8.55, 3.26, 10.28], [2.91, 3.48, 9.73], [0.55, 1.12, 10.02], [8.26, 2.16, 2.63]], "O": [[1.34, 4.32, 7.37], [4.25, 9.16, 2.47], [5.31, 8.38, 10.07], [1.0, 3.31, 0.07], [10.18, 8.19, 0.32], [0.99, 5.37, 1.83], [1.65, 10.44, 3.57], [8.07, 10.07, 9.05], [2.7, 8.25, 10.55], [0.78, 8.78, 5.93], [7.2, 4.9, 7.06], [9.5, 8.96, 3.4], [8.93, 6.33, 1.85], [3.94, 1.79, 3.29], [3.36, 9.48, 7.76], [3.37, 1.56, 6.22], [6.3, 8.31, 4.01], [7.72, 3.93, 3.86], [3.8, 7.54, 4.56], [1.1, 6.94, 7.77], [3.87, 3.31, 1.01], [9.6, 2.07, 8.91], [1.25, 2.9, 2.69], [3.29, 5.97, 6.58], [4.36, 3.43, 8.17], [0.47, 9.93, 8.68], [2.16, 1.71, 8.76], [9.59, 3.19, 6.07], [5.76, 0.53, 7.62], [7.41, 8.87, 1.32], [9.69, 1.44, 4.03], [6.15, 5.89, 2.08], [2.75, 5.56, 9.2], [7.78, 7.1, 9.54], [3.03, 5.06, 4.09], [4.74, 0.47, 0.18], [8.2, 6.3, 4.7], [0.34, 6.19, 5.31], [6.91, 0.64, 3.05], [6.92, 2.7, 8.96], [5.43, 5.47, 10.08], [0.78, 1.22, 6.13], [9.36, 4.93, 9.21], [4.57, 10.02, 4.98], [9.51, 3.61, 1.59], [9.6, 0.84, 1.08], [6.11, 8.27, 7.02], [1.21, 7.88, 2.9], [5.95, 2.56, 5.65], [9.29, 7.64, 7.04], [8.82, 0.59, 6.45], [5.47, 5.58, 5.09], [1.88, 0.35, 0.96], [6.93, 2.87, 1.05]], "Si": [[0.19, 7.36, 6.44], [9.84, 1.59, 5.65], [2.17, 5.68, 7.7], [0.56, 3.85, 1.55], [3.93, 5.99, 5.08], [4.75, 8.73, 3.95]], "Zn": [[7.72, 1.17, 8.0], [9.4, 4.87, 5.18], [5.96, 4.5, 8.52], [10.16, 3.65, 7.94], [2.89, 0.78, 4.6], [9.35, 6.41, 10.47], [6.86, 7.27, 5.61], [0.51, 1.04, 2.47], [8.78, 9.79, 0.27], [8.29, 6.17, 7.96], [9.4, 9.64, 7.65], [5.6, 1.34, 4.19], [5.55, 4.34, 1.11], [6.8, 8.63, 8.81], [3.5, 1.3, 1.46], [1.08, 8.36, 9.6], [1.43, 6.05, 3.55], [2.38, 9.12, 1.73], [5.92, 1.8, 10.29], [7.67, 9.47, 3.21], [3.81, 9.69, 9.62], [4.02, 6.85, 10.01], [3.12, 3.52, 2.95], [6.61, 7.03, 0.54], [1.98, 2.59, 6.95], [1.83, 10.56, 7.38], [5.67, 9.6, 1.14]]}}, "density": {"method": "The volume that VASP's r²SCAN+rVV10 gave after the learned potential's quench.", "known_error": "It was 4% from the measured density (root mean square) in 45 oxide glasses and dense films.", "g_per_cm3": 5.16}, "thermal_conductivity": {"method": "Calculated by the harmonic theory of Allen and Feldman, in r²SCAN+rVV10 without spin, by our plane-wave PAW DFT code. That relaxed the cell's atoms again at its volume, to 0.003 eV/Å, and found its force constants by perturbation theory, at 500 eV and Γ. They were interpolated to 4×4×4 wavevectors, with the long-ranged forces of the Born charges. A mode's diffusivity sums its couplings to the others by the heat flux, and we gave that sum's delta function a Gaussian's standard deviation of 1.1 meV, which is four spacings of the lower half of the modes. The modes have Bose–Einstein statistics, and the structure is frozen at every temperature. Anharmonicity, the long free paths of sound waves, any electrons' heat and a film's interfaces are left out.", "known_error": "It usually reads low, and it failed its check on films. For about 55 bulk oxide glasses at room temperature, it gave a median 0.8 of the measured value, and 0.65 to 1.1 for eight in ten. About a quarter of those were measured as diffusivities, which we multiplied by our own heat capacities. For 19 oxide and nitride films the median was 0.8 too, but that range was 0.5 to 1.6, and it predicted the changes between one laboratory's films no better than assuming none. In–Zn and In–Ga–Zn oxides read 0.45 to 0.75, and no oxide of Hf or Zr could be checked. Other temperatures are nearly unchecked, and the cold values can be much lower still, as Si₃N₄'s was at 100 K.", "at_300_k_w_per_m_k": 0.724, "along_x_y_and_z_at_300_k_w_per_m_k": [0.734, 0.732, 0.706], "by_temperature_w_per_m_k": {"100 K": 0.44, "150 K": 0.56, "200 K": 0.637, "250 K": 0.689, "300 K": 0.724, "400 K": 0.767, "500 K": 0.79, "600 K": 0.804}}, "dielectric_response": {"method": "Perturbation theory in r²SCAN+rVV10 by our DFT code, on a shifted 2×2×2 mesh, with the ions' part from the harmonic modes at Γ. One soft mode can dominate that part in a cell.", "known_error": "These weren't themselves checked against measurements. In 356 oxide cells both constants were a median 2% above those of a method in VASP, whose static constant erred by about 25% against measured oxides. That one was 1.6 to 1.8 times too high for five of nine films with much La or Zr, and only 0.4 to 0.6 of the four highest measured constants, those of Nb₂O₅, SrTa₂O₆, LaLuO₃ and a bismuth borate.", "electronic_dielectric_constant": 3.68, "static_dielectric_constant": 12.9, "mean_born_charges_e": {"Ga": 2.79, "In": 3.13, "O": -1.95, "Si": 3.32, "Zn": 2.09}}, "run_times": ["r²SCAN+rVV10 relaxation, perturbation theory with a field and Allen–Feldman sums in our DFT code (97 atoms): 653 s on 16 vCPUs (AMD EPYC)."]}